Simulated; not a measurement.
{"formula": "Ca3MnN3", "space_group": "Cmcm", "property": "magnetic ground state among collinear orders", "method": {"name": "r²SCAN", "program": "dft", "known_error": "On insulators without a U in our tests, it told rightly whether a magnet has a net moment or is an antiferromagnet in 124 of 135, missed measured ordered moments by 0.4 μB on average, and gave an order to 9 of 22 that really have none."}, "notes": ["The moments are spins alone, and a site's is that within a sphere whose radius is about 0.4 of its atom's shortest bond."], "caution": "Some of these results are doubtful; see the notes after them.", "structure": {"cell": {"a": 8.337, "b": 10.183, "c": 5.012}, "sites": [["Ca", "4c", 0, 0.1078, 0.25], ["Ca", "8g", 0.2123, 0.384, 0.25], ["Mn", "4c", 0, 0.6995, 0.25], ["N", "4c", 0, 0.8745, 0.25], ["N", "8g", 0.1921, 0.6255, 0.25]], "relaxed_in": "r²SCAN", "starting_structure": "a calculated one from the Materials Project"}, "values": {"magnetic_order": "antiferromagnetic", "kind_of_order_is_decided_in_this_method": true, "net_moment_μB_per_formula_unit": 0.0, "site_moments_μB": {"Mn": [1.56, -1.56]}, "list_of_orders": [{"order": "the ground state's order (spins opposed in all of the Mn–Mn pairs at 4.78 Å, all at 4.98 Å, none at 5.01 Å, none at 6.59 Å and all at 6.62 Å)", "energy_meV_per_magnetic_atom": -33}, {"order": "spins opposed in all of the Mn–Mn pairs at 4.78 Å, none at 4.98 Å, none at 5.01 Å, all at 6.59 Å and all at 6.62 Å", "energy_meV_per_magnetic_atom": -24}, {"order": "spins opposed in none of the Mn–Mn pairs at 4.78 Å, half at 4.98 Å, none at 5.01 Å, half at 6.59 Å and all at 6.62 Å", "energy_meV_per_magnetic_atom": -21}, {"order": "spins opposed in half of the Mn–Mn pairs at 4.78 Å, half at 4.98 Å, all at 5.01 Å, half at 6.59 Å and half at 6.62 Å", "energy_meV_per_magnetic_atom": -20}, {"order": "parallel spins", "energy_meV_per_magnetic_atom": 0}]}, "ground_state": {"method": "r²SCAN", "program": "dft", "energy_above_hull_meV_per_atom": 0}, "notes_on_the_results": {"notes": ["By their coarse meshes of k-points, the list's energies can be several meV off.", "Spins are opposed in all of the Mn–Mn pairs at 4.77 Å and in all at 4.97 Å. The spins form alternating (110) layers, 2.6 to 3.9 Å apart.", "This is the lowest state found from 15 collinear starts. The list's distances and energies, per Mn, are from rougher runs with fewer k-points, on the structure relaxed from parallel spins. With the two compared states relaxed and with the full k-points, this state lies 33 meV per Mn below parallel spins. The list leaves out further states, from −19.9 up.", "Without a U, the gap in r²SCAN of a compound with moments on an open d shell can be several times too narrow."]}}